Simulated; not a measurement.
{"material": "amorphous Hf₀.₈Sc₀.₂O₁.₉ on monolayer WSe₂", "family": "amorphous insulators on monolayer channels", "design": {"channel": "WSe2", "host": "Hf", "guest": "Sc", "share": 0.2, "nitrogen": 0}, "what": "one cell of amorphous Hf₀.₈Sc₀.₂O₁.₉", "formula": "Hf24Sc6O57", "method": "Quenched from the melt with the learned potential PET-MAD, which also gave the vibrations, and relaxed with its cell in r²SCAN (our DFT code). The gap with vibrations is from one snapshot, so its difference from the gap at rest is noisy. A gap is at Γ. It passes over one filled level for every 20 anions, and up to as many empty ones that are spread over fewer than ten atoms. The optical permittivity is from r²SCAN in VASP.", "check_against_measurements": {"summary": "This method failed its check, against 20 barriers for holes by photoemission on MoS₂ and WS₂ of one or more layers. A change of insulator was 1.31 eV off (root mean square), where 0.5 was allowed and predicting no change gives 1.28. The values were 1.0 eV off, and the worst, one each of TiO₂ and ZnO, 2.5 eV. Three changes of channel on silica were 0.95 eV off, against 0.57. Six conduction edges by internal photoemission were from 0.4 eV too low to 1.4 eV too high. These figures are from before hydrogen was tethered to the anions in the melt. The channel's gap, which the barrier for electrons subtracts, is unchecked, as are the density, the permittivity and the bonds.", "properties": {}}, "caveats": ["By our own rule, a cell is partly crystallised if its cations' strongest Bragg peak is over half a perfect crystal's. Glassy ones have 0.15 to 0.4 of it, and some lie between.", "The hybrid's gaps of these glasses can miss those of real films by about 2 eV either way. Silica's is 9.9 eV against a measured 8.9 (Afanas'ev and Stesmans, 2000)."], "quench_ps": 14.4, "partly_crystallised": false, "density_g_cm3": 7.667, "optical_permittivity_zz": 3.935, "gap_ev": {"r2scan": 4.83, "hse06": 5.793, "dielectric_dependent_pbe0": 6.593, "dielectric_dependent_pbe0_with_vibrations": 6.184}, "cations": {"Hf": {"anions_around": 6.167, "median_bond_angstrom": 2.094}, "Sc": {"anions_around": 6.0, "median_bond_angstrom": 2.097}}, "largest_force_left_ev_angstrom": 0.024, "structure_from_learned_potential": {"lattice_angstrom": [[10.585, 0.0, 0.0], [0.0, 10.585, 0.0], [0.0, 0.0, 10.585]], "sites_fractional": [["O", 0.1344, 0.5921, 0.3836], ["O", 0.23, 0.9168, 0.5961], ["Hf", 0.7747, 0.7876, 0.413], ["O", 0.7333, 0.8752, 0.576], ["Hf", 0.9287, 0.2558, 0.8994], ["O", 0.9621, 0.4804, 0.2001], ["Hf", 0.6332, 0.2866, 0.7063], ["O", 0.5053, 0.4414, 0.3464], ["O", 0.7476, 0.9579, 0.3393], ["Hf", 0.2552, 0.2066, 0.0797], ["O", 0.3848, 0.5908, 0.1422], ["O", 0.4619, 0.1933, 0.4105], ["Hf", 0.3799, 0.0221, 0.7144], ["O", 0.4833, 0.9586, 0.8499], ["Hf", 0.7099, 0.7206, 0.698], ["O", 0.9871, 0.0782, 0.8418], ["O", 0.891, 0.2088, 0.2951], ["O", 0.3226, 0.3469, 0.1896], ["O", 0.957, 0.9429, 0.1367], ["O", 0.5016, 0.4262, 0.6077], ["O", 0.7358, 0.3787, 0.5795], ["O", 0.9507, 0.1419, 0.592], ["O", 0.3256, 0.2422, 0.9149], ["O", 0.8387, 0.1991, 0.0559], ["O", 0.4325, 0.8191, 0.0674], ["Hf", 0.2207, 0.3895, 0.8682], ["Hf", 0.5875, 0.0508, 0.4217], ["Sc", 0.0759, 0.9332, 0.9718], ["Hf", 0.1504, 0.7822, 0.7176], ["O", 0.6808, 0.9629, 0.072], ["O", 0.801, 0.6326, 0.5334], ["O", 0.095, 0.2784, 0.9991], ["Hf", 0.0969, 0.0585, 0.6763], ["O", 0.1723, 0.7854, 0.0951], ["O", 0.6423, 0.3972, 0.1188], ["O", 0.9934, 0.4156, 0.4969], ["Sc", 0.8614, 0.2686, 0.4749], ["Hf", 0.8179, 0.0179, 0.686], ["Sc", 0.3109, 0.5044, 0.3057], ["O", 0.7785, 0.4309, 0.3542], ["Hf", 0.508, 0.2859, 0.2332], ["Hf", 0.2885, 0.6653, 0.998], ["O", 0.6517, 0.1644, 0.2648], ["O", 0.2015, 0.9621, 0.8202], ["O", 0.0535, 0.6163, 0.6869], ["O", 0.4832, 0.1783, 0.6847], ["O", 0.5684, 0.6771, 0.8317], ["O", 0.3706, 0.5118, 0.8961], ["Hf", 0.1518, 0.5037, 0.5552], ["O", 0.2599, 0.3892, 0.4482], ["O", 0.8011, 0.6129, 0.8265], ["Hf", 0.632, 0.5084, 0.4755], ["O", 0.2468, 0.1657, 0.6466], ["O", 0.0298, 0.3906, 0.793], ["Hf", 0.943, 0.5484, 0.3669], ["O", 0.142, 0.5399, 0.9698], ["O", 0.7736, 0.1857, 0.7896], ["O", 0.4869, 0.8913, 0.3155], ["O", 0.985, 0.9006, 0.6593], ["O", 0.7382, 0.8811, 0.8115], ["O", 0.5602, 0.6574, 0.5933], ["O", 0.9366, 0.7434, 0.3328], ["O", 0.4683, 0.9501, 0.5547], ["Hf", 0.5985, 0.8533, 0.95], ["O", 0.2739, 0.4349, 0.6902], ["Sc", 0.3706, 0.288, 0.5577], ["O", 0.3964, 0.6685, 0.3667], ["Hf", 0.6753, 0.5227, 0.962], ["O", 0.3086, 0.7286, 0.8172], ["Sc", 0.3475, 0.9522, 0.1765], ["O", 0.6424, 0.6829, 0.0686], ["O", 0.233, 0.8976, 0.3324], ["O", 0.2827, 0.6703, 0.5909], ["O", 0.7066, 0.1238, 0.5529], ["Hf", 0.8033, 0.0529, 0.1786], ["Hf", 0.5142, 0.7111, 0.2157], ["Sc", 0.0764, 0.8392, 0.2421], ["Hf", 0.8263, 0.3534, 0.1783], ["O", 0.0418, 0.7607, 0.8812], ["Hf", 0.9824, 0.5716, 0.8618], ["O", 0.4169, 0.1241, 0.1553], ["O", 0.1912, 0.0305, 0.0952], ["O", 0.8541, 0.4375, 0.9771], ["O", 0.6025, 0.4062, 0.8422], ["Hf", 0.3495, 0.8244, 0.4623], ["O", 0.6572, 0.6664, 0.3365], ["Hf", 0.4203, 0.5839, 0.7208]]}, "structure_after_r2scan": {"lattice_angstrom": [[10.613, -0.263, 0.2], [-0.263, 10.459, -0.107], [0.2, -0.107, 10.675]], "sites_fractional": [["O", 0.1424, 0.5908, 0.3955], ["O", 0.23, 0.918, 0.5971], ["Hf", 0.782, 0.7892, 0.4108], ["O", 0.743, 0.8735, 0.577], ["Hf", 0.9275, 0.2502, 0.9008], ["O", 0.9749, 0.4781, 0.2059], ["Hf", 0.6352, 0.2893, 0.7069], ["O", 0.5025, 0.4375, 0.3528], ["O", 0.743, 0.9568, 0.3404], ["Hf", 0.255, 0.206, 0.0783], ["O", 0.3774, 0.5951, 0.1472], ["O", 0.4566, 0.1859, 0.4094], ["Hf", 0.3785, 0.0239, 0.7172], ["O", 0.4849, 0.9678, 0.847], ["Hf", 0.7194, 0.7192, 0.6995], ["O", 0.9786, 0.0751, 0.8333], ["O", 0.8902, 0.2096, 0.2932], ["O", 0.3232, 0.3424, 0.1935], ["O", 0.9476, 0.9455, 0.1283], ["O", 0.5047, 0.4282, 0.6148], ["O", 0.7341, 0.3795, 0.5738], ["O", 0.9564, 0.1343, 0.5829], ["O", 0.3269, 0.244, 0.9131], ["O", 0.8325, 0.1975, 0.0568], ["O", 0.4291, 0.8197, 0.0653], ["Hf", 0.2212, 0.3867, 0.8666], ["Hf", 0.5852, 0.0513, 0.4236], ["Sc", 0.0702, 0.9328, 0.9689], ["Hf", 0.1508, 0.7807, 0.72], ["O", 0.672, 0.9547, 0.0767], ["O", 0.8066, 0.6332, 0.5246], ["O", 0.0955, 0.2682, 0.9961], ["Hf", 0.096, 0.0552, 0.6717], ["O", 0.1655, 0.7854, 0.0905], ["O", 0.6453, 0.3936, 0.1249], ["O", 0.9888, 0.414, 0.4976], ["Sc", 0.8605, 0.2622, 0.4748], ["Hf", 0.8181, 0.0214, 0.6852], ["Sc", 0.3129, 0.5008, 0.3108], ["O", 0.7798, 0.4364, 0.3517], ["Hf", 0.5074, 0.2806, 0.2354], ["Hf", 0.2884, 0.6656, 0.0015], ["O", 0.6502, 0.1644, 0.2665], ["O", 0.1979, 0.9679, 0.8209], ["O", 0.0519, 0.6116, 0.6896], ["O", 0.4852, 0.1789, 0.6757], ["O", 0.5656, 0.6895, 0.8236], ["O", 0.3716, 0.5161, 0.8942], ["Hf", 0.1496, 0.4965, 0.5597], ["O", 0.2574, 0.3823, 0.4528], ["O", 0.7999, 0.6079, 0.8272], ["Hf", 0.6338, 0.5088, 0.4742], ["O", 0.2499, 0.1688, 0.6542], ["O", 0.0303, 0.3844, 0.7936], ["Hf", 0.9522, 0.5523, 0.3712], ["O", 0.1396, 0.5386, 0.9651], ["O", 0.7742, 0.1916, 0.7862], ["O", 0.4833, 0.8984, 0.311], ["O", 0.9878, 0.8906, 0.6593], ["O", 0.7421, 0.8842, 0.8123], ["O", 0.5697, 0.6577, 0.5926], ["O", 0.947, 0.7487, 0.3305], ["O", 0.468, 0.9454, 0.5557], ["Hf", 0.5907, 0.8568, 0.9411], ["O", 0.2731, 0.4393, 0.6907], ["Sc", 0.3732, 0.2906, 0.5569], ["O", 0.4028, 0.6684, 0.3699], ["Hf", 0.6796, 0.5144, 0.9711], ["O", 0.3045, 0.7333, 0.821], ["Sc", 0.3495, 0.9544, 0.1769], ["O", 0.6343, 0.6797, 0.0616], ["O", 0.2333, 0.8967, 0.3321], ["O", 0.2853, 0.6738, 0.5933], ["O", 0.7092, 0.1238, 0.553], ["Hf", 0.7965, 0.0497, 0.1769], ["Hf", 0.5163, 0.7175, 0.2144], ["Sc", 0.0769, 0.8619, 0.233], ["Hf", 0.8303, 0.3542, 0.1827], ["O", 0.0351, 0.7602, 0.8831], ["Hf", 0.9803, 0.5673, 0.8649], ["O", 0.4191, 0.1271, 0.1405], ["O", 0.1858, 0.0269, 0.1093], ["O", 0.8582, 0.4393, 0.9835], ["O", 0.6031, 0.402, 0.8499], ["Hf", 0.3442, 0.8247, 0.459], ["O", 0.6567, 0.6728, 0.333], ["Hf", 0.419, 0.5935, 0.7181]]}, "run_times": ["r²SCAN and HSE06 on the channel in our DFT code, 2 runs (3 to 12 atoms): 24 to 45 s each on 16 vCPUs (AMD EPYC, Intel Xeon).", "melt, quench and vibrations of the glass with PET-MAD, 6 runs (87 atoms): 2,039 to 2,196 s each on 4 vCPUs (AMD EPYC).", "r²SCAN relaxation of the glass in our DFT code, 6 runs (87 atoms): 123 to 295 s each on 16 vCPUs (AMD EPYC, Intel Xeon).", "levels of the glass in our DFT code, once with HSE06 and twice with dielectric-dependent PBE0, 6 runs (87 atoms): 292 to 955 s each on 16 vCPUs (AMD EPYC, Intel Xeon).", "melt and quench of the film with PET-MAD, 16 runs (128 atoms): 948 to 3,147 s each on 4 vCPUs (AMD EPYC, Intel Xeon).", "relaxation of the sheet on the film with PET-MAD and D3, 16 runs (164 atoms): 314 to 752 s each on 4 vCPUs (AMD EPYC, Intel Xeon).", "r²SCAN+rVV10 relaxation of the stack in our DFT code, 16 runs (164 atoms): 110 to 326 s each on 16 vCPUs (AMD EPYC, Intel Xeon)."]}